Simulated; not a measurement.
{"series": "The ions of Ti(AsH3)X4, in the gas", "what_changes": "the ligand X", "about": "These values are gathered from the members' own records, and the series may have further members that aren't given here. A pair of members is compared in the methods that have both. The methods disagree on it if two put it in opposite orders, each by more than any stated margin, and it's otherwise too close to tell if one is within that margin. Signs are counted likewise. A percentage is null where the mean size is within the margin. Agreement between methods doesn't show that they're right.", "quantities": [{"quantity": "the vertical ionisation energy, in eV", "methods_and_checks": ["Single points in PySCF, in a triple-zeta basis with diffuse functions (quadruple zeta for CCSD(T)), on ωB97X-D3(BJ) structures, with a shared spin–orbit shift and, unless the value is vertical, zero-point energy. A member may never have been made. The check that follows covers only the members that are marked as within it. On 24 measured vertical ionisation energies of transition metals' compounds (d⁰ and d¹⁰ halides and oxides, metallocenes and two carbonyls), ωB97M-V is off by a mean of 0.22 eV (2.3%), which passes the limit of 5% that was set beforehand, as do its trends."], "members": [{"member": "TiF4(AsH3) (X = F)", "ωB97M-V": 11.12, "PBE0-D3(BJ)": 11.04, "r²SCAN-D4": 10.87, "B2GP-PLYP-D3(BJ)": 11.09, "CCSD(T)": 11.17}, {"member": "TiCl4(AsH3) (X = Cl)", "ωB97M-V": 10.08, "PBE0-D3(BJ)": 9.83, "r²SCAN-D4": 9.65, "B2GP-PLYP-D3(BJ)": 9.95, "CCSD(T)": 10.09}, {"member": "Ti(OMe)4(AsH3) (X = OMe, methoxo)", "ωB97M-V": 9.64, "PBE0-D3(BJ)": 9.06, "r²SCAN-D4": 8.64, "B2GP-PLYP-D3(BJ)": 9.59}], "agreement": {"margin": 0.05, "all methods": {"on_each_member's_sign": {"agree": 3, "disagree": 0}, "on_each_pair's_order": {"agree": 3, "disagree": 0}}, "PBE0-D3(BJ) against ωB97M-V": {"on_each_member's_sign": {"agree": 3, "disagree": 0}, "on_each_pair's_order": {"agree": 3, "disagree": 0}, "mean_difference": -0.303, "mean_absolute_difference_as_percent_of_the_mean_size": 3.0, "mean_absolute_difference_in_changes_between_members_as_percent_of_their_mean_size": 33.8}, "r²SCAN-D4 against ωB97M-V": {"on_each_member's_sign": {"agree": 3, "disagree": 0}, "on_each_pair's_order": {"agree": 3, "disagree": 0}, "mean_difference": -0.56, "mean_absolute_difference_as_percent_of_the_mean_size": 5.4, "mean_absolute_difference_in_changes_between_members_as_percent_of_their_mean_size": 50.7}, "B2GP-PLYP-D3(BJ) against ωB97M-V": {"on_each_member's_sign": {"agree": 3, "disagree": 0}, "on_each_pair's_order": {"agree": 3, "disagree": 0}, "mean_difference": -0.07, "mean_absolute_difference_as_percent_of_the_mean_size": 0.7, "mean_absolute_difference_in_changes_between_members_as_percent_of_their_mean_size": 6.8}, "CCSD(T) against ωB97M-V": {"on_each_member's_sign": {"agree": 2, "disagree": 0}, "on_each_pair's_order": {"agree": 1, "disagree": 0}, "mean_difference": 0.03, "mean_absolute_difference_as_percent_of_the_mean_size": 0.3, "mean_absolute_difference_in_changes_between_members_as_percent_of_their_mean_size": 3.8}}}, {"quantity": "the adiabatic ionisation energy, in eV", "methods_and_checks": ["Single points in PySCF, in a triple-zeta basis with diffuse functions (quadruple zeta for CCSD(T)), on ωB97X-D3(BJ) structures, with a shared spin–orbit shift and, unless the value is vertical, zero-point energy. A member may never have been made. Each ion has the lowest form that any start reached. Other isomers weren't searched for, and may lie lower. The check that follows covers only the members that are marked as within it. On 23 measured adiabatic ionisation energies of transition metals' compounds (small oxides, carbonyls, Cp compounds and three monofluorides), ωB97M-V is off by a mean of 0.22 eV (2.9%), which passes the limit of 5% that was set beforehand, as do its trends."], "members": [{"member": "TiF4(AsH3) (X = F)", "note": "TiF4(AsH3)⁺ has 1 stretched or broken Ti–As bond (4.31 Å). Without the long bond, its pieces are TiF4 (Hirshfeld charge +0.14) and AsH3 (Hirshfeld charge +0.86). So this value isn't comparable with an intact ion's.", "ωB97M-V": 9.48, "PBE0-D3(BJ)": 9.47, "r²SCAN-D4": 9.48, "B2GP-PLYP-D3(BJ)": 9.5, "CCSD(T)": 9.5}, {"member": "TiCl4(AsH3) (X = Cl)", "note": "TiCl4(AsH3)⁺ has 1 stretched or broken Ti–As bond (3.87 Å). Without the long bond, its pieces are TiCl4 (Hirshfeld charge +0.33) and AsH3 (Hirshfeld charge +0.67). They share the spin, and are closest at Cl and As (2.77 Å). DFT tends to favour such a sharing of the charge falsely. So this value isn't comparable with an intact ion's.", "ωB97M-V": 9.16, "PBE0-D3(BJ)": 9.13, "r²SCAN-D4": 9.06, "B2GP-PLYP-D3(BJ)": 9.2, "CCSD(T)": 9.21}, {"member": "Ti(OMe)4(AsH3) (X = OMe, methoxo)", "note": "Ti(OMe)4(AsH3)⁺ has 1 stretched or broken Ti–As bond (4.60 Å), 1 stretched or broken As–H bond (2.33 Å) and 1 new O–H contact at a bonding distance (0.99 Å). Without the long bonds, its pieces are C4H13O4Ti (Hirshfeld charge +0.84) and AsH2 (Hirshfeld charge +0.16). So this value isn't comparable with an intact ion's.", "ωB97M-V": 7.17, "PBE0-D3(BJ)": 7.09, "r²SCAN-D4": 7.16, "B2GP-PLYP-D3(BJ)": 7.08}], "agreement": {"margin": 0.05, "all methods": {"on_each_member's_sign": {"agree": 3, "disagree": 0}, "on_each_pair's_order": {"agree": 3, "disagree": 0}}, "PBE0-D3(BJ) against ωB97M-V": {"on_each_member's_sign": {"agree": 3, "disagree": 0}, "on_each_pair's_order": {"agree": 3, "disagree": 0}, "mean_difference": -0.04, "mean_absolute_difference_as_percent_of_the_mean_size": 0.5, "mean_absolute_difference_in_changes_between_members_as_percent_of_their_mean_size": 3.0}, "r²SCAN-D4 against ωB97M-V": {"on_each_member's_sign": {"agree": 3, "disagree": 0}, "on_each_pair's_order": {"agree": 3, "disagree": 0}, "mean_difference": -0.0367, "mean_absolute_difference_as_percent_of_the_mean_size": 0.4, "mean_absolute_difference_in_changes_between_members_as_percent_of_their_mean_size": 4.3}, "B2GP-PLYP-D3(BJ) against ωB97M-V": {"on_each_member's_sign": {"agree": 3, "disagree": 0}, "on_each_pair's_order": {"agree": 3, "disagree": 0}, "mean_difference": -0.01, "mean_absolute_difference_as_percent_of_the_mean_size": 0.6, "mean_absolute_difference_in_changes_between_members_as_percent_of_their_mean_size": 5.6}, "CCSD(T) against ωB97M-V": {"on_each_member's_sign": {"agree": 2, "disagree": 0}, "on_each_pair's_order": {"agree": 1, "disagree": 0}, "mean_difference": 0.035, "mean_absolute_difference_as_percent_of_the_mean_size": 0.4, "mean_absolute_difference_in_changes_between_members_as_percent_of_their_mean_size": 9.4}}}, {"quantity": "the adiabatic electron affinity, in eV", "methods_and_checks": ["Single points in PySCF, in a triple-zeta basis with diffuse functions (quadruple zeta for CCSD(T)), on ωB97X-D3(BJ) structures, with a shared spin–orbit shift and, unless the value is vertical, zero-point energy. A member may never have been made. Each ion has the lowest form that any start reached. Other isomers weren't searched for, and may lie lower. The check that follows covers only the members that are marked as within it. On 36 measured adiabatic electron affinities of transition metals' compounds (mostly oxides and carbonyls, with only two halides), ωB97M-V is off by a mean of 0.20 eV (9.8%), which passes the limit of 12% that was set beforehand, as do its trends."], "members": [{"member": "TiF4(AsH3) (X = F)", "note": "TiF4(AsH3)⁻ has 1 stretched or broken Ti–As bond (3.85 Å). Without the long bond, its pieces are TiF4 (Hirshfeld charge -0.95) and AsH3 (Hirshfeld charge -0.05). So this value isn't comparable with an intact ion's.", "ωB97M-V": 1.81, "PBE0-D3(BJ)": 1.59, "r²SCAN-D4": 1.2, "B2GP-PLYP-D3(BJ)": 1.6, "CCSD(T)": 1.68}, {"member": "TiCl4(AsH3) (X = Cl)", "note": "TiCl4(AsH3)⁻ has 1 stretched or broken Ti–As bond (4.25 Å). Without the long bond, its pieces are TiCl4 (Hirshfeld charge -0.93) and AsH3 (Hirshfeld charge -0.07). So this value isn't comparable with an intact ion's. ωB97M-V is 0.39 eV from CCSD(T) for this value, so the main value is unsure. CCSD(T) is unsure, since its triples move it by 0.72 eV for this value.", "ωB97M-V": 3.23, "PBE0-D3(BJ)": 2.88, "r²SCAN-D4": 2.55, "B2GP-PLYP-D3(BJ)": 2.62, "CCSD(T)": 2.84}, {"member": "Ti(OMe)4(AsH3) (X = OMe, methoxo)", "note": "Ti(OMe)4(AsH3)⁻ has 1 stretched or broken Ti–As bond (4.02 Å). Without the long bond, its pieces are C4H12O4Ti (Hirshfeld charge -0.94) and AsH3 (Hirshfeld charge -0.06). So this value isn't comparable with an intact ion's.", "ωB97M-V": 0.64, "PBE0-D3(BJ)": 0.47, "r²SCAN-D4": 0.17, "B2GP-PLYP-D3(BJ)": 0.27}], "agreement": {"margin": 0.05, "all methods": {"on_each_member's_sign": {"agree": 3, "disagree": 0}, "on_each_pair's_order": {"agree": 3, "disagree": 0}}, "PBE0-D3(BJ) against ωB97M-V": {"on_each_member's_sign": {"agree": 3, "disagree": 0}, "on_each_pair's_order": {"agree": 3, "disagree": 0}, "mean_difference": -0.247, "mean_absolute_difference_as_percent_of_the_mean_size": 13.0, "mean_absolute_difference_in_changes_between_members_as_percent_of_their_mean_size": 6.9}, "r²SCAN-D4 against ωB97M-V": {"on_each_member's_sign": {"agree": 3, "disagree": 0}, "on_each_pair's_order": {"agree": 3, "disagree": 0}, "mean_difference": -0.587, "mean_absolute_difference_as_percent_of_the_mean_size": 31.0, "mean_absolute_difference_in_changes_between_members_as_percent_of_their_mean_size": 8.1}, "B2GP-PLYP-D3(BJ) against ωB97M-V": {"on_each_member's_sign": {"agree": 3, "disagree": 0}, "on_each_pair's_order": {"agree": 3, "disagree": 0}, "mean_difference": -0.397, "mean_absolute_difference_as_percent_of_the_mean_size": 21.0, "mean_absolute_difference_in_changes_between_members_as_percent_of_their_mean_size": 15.4}, "CCSD(T) against ωB97M-V": {"on_each_member's_sign": {"agree": 2, "disagree": 0}, "on_each_pair's_order": {"agree": 1, "disagree": 0}, "mean_difference": -0.26, "mean_absolute_difference_as_percent_of_the_mean_size": 10.3, "mean_absolute_difference_in_changes_between_members_as_percent_of_their_mean_size": 18.3}}}, {"quantity": "the peak of the total cross section for ionisation by electrons, in Å²", "methods_and_checks": ["The binary-encounter-Bethe (BEB) model, on PySCF's Hartree–Fock orbitals with its threshold moved to DFT's ionisation energy, or on G₀W₀'s levels from ωB97X-D3(BJ). Both have core potentials beyond Ne. On 1 measured peak cross section of a transition metal's compound, BEB on Hartree–Fock's levels is off by 0.30 Å² (2.0%), but that is too few to judge."], "members": [{"member": "TiF4(AsH3) (X = F)", "BEB on Hartree–Fock's levels": 10.5, "BEB on G₀W₀'s levels": 12.4}, {"member": "TiCl4(AsH3) (X = Cl)", "BEB on Hartree–Fock's levels": 19.5, "BEB on G₀W₀'s levels": 22.5}, {"member": "Ti(OMe)4(AsH3) (X = OMe, methoxo)", "BEB on Hartree–Fock's levels": 24.7, "BEB on G₀W₀'s levels": 29.1}], "agreement": {"BEB on G₀W₀'s levels against BEB on Hartree–Fock's levels": {"on_each_member's_sign": {"agree": 3, "disagree": 0}, "on_each_pair's_order": {"agree": 3, "disagree": 0}, "mean_difference": 3.1, "mean_absolute_difference_as_percent_of_the_mean_size": 17.0, "mean_absolute_difference_in_changes_between_members_as_percent_of_their_mean_size": 17.6}}}, {"quantity": "the mean static electronic polarisability, in Å³", "methods_and_checks": ["ωB97M-V without its VV10 term, in PySCF, with all electrons in x2c-TZVPPall and diffuse functions. The polarisability is the electronic part alone, from the dipole in small static fields. The check that follows covers only the members that are marked as within it. On 16 measured polarisabilities (of hydrides, halides, three metallocenes and OsO4), ωB97M-V is off by a mean of 0.31 Å³ (3.6%), which passes the limit of 6% that was set beforehand, as do its trends."], "members": [{"member": "TiF4(AsH3) (X = F)", "ωB97M-V": 10.1}, {"member": "TiCl4(AsH3) (X = Cl)", "ωB97M-V": 19.6}, {"member": "Ti(OMe)4(AsH3) (X = OMe, methoxo)", "ωB97M-V": 21.4}]}]}